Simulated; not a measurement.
{"fragment": "CH2NH", "formula": "CH3N", "face": "NiSi(111)", "about": "Part of a network of reactions for the thermal atomic layer deposition of NiSi on itself. The slab was cut from the crystal at rev-vdW-DF2's lattice (a = 5.156, b = 3.364, c = 5.600 Å), and is 8.2 Å thick, with its lowest 57% of atoms held and Ni and Si outermost. In rev-vdW-DF2 it had the lowest surface energy, by only 1 to 3%, of 39 endings of 9 low-index faces that aren't polar, each in its smallest cell, at chemical potentials midway between those of the film's equilibria with its two neighbouring solids. In rev-vdW-DF2's tests of this slab with Cl, CO and an adatom, a finer k-mesh than the energies' moved an energy of adsorption by up to 0.01 eV (0.8%), a wider cell (where the site was the same) by 0.009 eV (0.7%), and more held layers by 0.03 eV (2.3%), where the percentages are of those energies' mean size.", "method": "Plane-wave PAW DFT. rev-vdW-DF2 made the structures and vibrations, from starts that learned potentials proposed, and r²SCAN+rVV10, optB88-vdW and RPBE are single points on those structures. optB88-vdW is close kin to rev-vdW-DF2, so their agreement shows little, and RPBE has no dispersion, so it binds large fragments too weakly. A star marks what is adsorbed. Each fragment is alone in its cell on a clean face, where a film that grows is crowded and rough. Energies are electronic, with no zero-point energy unless they say so. The slab is Ni42Si48, with its lowest 51 atoms held, in a cell of 1.16 nm² by 25 Å, with a dipole correction. Its k-mesh is 2×2 shifted for structures and 3×3 shifted for energies, which are extrapolated from a Gaussian smearing of 0.2 eV. Each energy had a search for lower electronic states. rev-vdW-DF2's also tested for a magnet, and the other methods have spin only where it found one. Free molecules and solids were relaxed in rev-vdW-DF2 too, in cells and meshes of their own, and each method has one cutoff for them and the slab. Atoms count as bonded within 1.22 times the sum of their covalent radii plus 0.1 Å, and hollows of different stacking aren't told apart. Wavenumbers are with the slab held still, so by the reduced mass the stretch of a bond to one of its atoms is too low, by up to about half where that atom is much the lighter.", "search": "The learned potential PET-MAD relaxed 40 starts, which were made by docking it at random sites. It then tried 16 changes to the lowest. Another learned potential relaxed 96 more starts. DFT relaxed 4 of the proposed structures.", "known_errors": ["Against 9 binding energies of H, O and small molecules on Ru, Rh and Ir, derived from measurements, the mean absolute error was 0.33 eV (29% of the mean size) in rev-vdW-DF2, 0.49 (43%) in r²SCAN+rVV10, 0.33 (29%) in optB88-vdW and 0.29 (25%) in RPBE. In rev-vdW-DF2, all of them were too strong. RPBE's error is mostly that of NH₃ and two alkanes, which it binds too weakly or not at all. In rev-vdW-DF2, 7 differences between them of over 0.2 eV (0.61 on average) were 25% off, and 100% had the right sign. So rev-vdW-DF2 missed our pass mark (0.2 eV and 25%, with differences under 50% off and 85% right in sign). Trends between faces are barely tested. No measured case had a halogen, a precursor or a large ligand, or was on Mo or a compound.", "A random 75 early fragments were searched again, about three times as hard and from another seed. In rev-vdW-DF2 that found a state over 0.1 eV lower (3% of a mean formation energy) in 6 of them, by at most 0.8 eV. The larger ones among them had had about 50 to 65 starts on PET-MAD, where later ones have 112."], "adsorption_energy_eV": {"reaction": "CH2NH(g) → CH2NH*", "rev-vdW-DF2": -2.44, "r²SCAN+rVV10": -2.77, "optB88-vdW": -2.39, "RPBE": -1.69, "range": "1.08 eV, 47% of their mean size (0.38 eV without RPBE)", "signs": "agree"}, "formation_energy_eV": {"reaction": "CH4(g) + NH3(g) → CH2NH* + 2 H2(g)", "rev-vdW-DF2": -0.04, "r²SCAN+rVV10": -0.09, "optB88-vdW": -0.05, "RPBE": 0.76, "range": "0.85 eV, 362% of their mean size (0.05 eV without RPBE)", "signs": "differ, but only by RPBE's"}, "desorption": {"about": "Whole, by detailed balance with an ideal gas, assuming that every collision sticks with no barrier, on 15 sites a nm². It may react sooner. The adsorbate's atoms vibrate harmonically on a rigid slab, with imaginary modes and those under 50 cm⁻¹ raised to that, which understates the entropy of what is loosely bound.", "°C": [200, 300, 400], "rev-vdW-DF2_zero_point_change_on_adsorbing_eV": 0.1, "free_energy_of_adsorption_at_10_Pa_eV": {"rev-vdW-DF2": [-1.05, -0.77, -0.49], "r²SCAN+rVV10": [-1.38, -1.1, -0.82], "optB88-vdW": [-1.0, -0.72, -0.44], "RPBE": [-0.3, -0.02, 0.26]}, "log10_rate_constant_per_s": {"rev-vdW-DF2": [-7.0, -2.6, 0.4], "r²SCAN+rVV10": [-10.5, -5.5, -2.0], "optB88-vdW": [-6.4, -2.2, 0.8], "RPBE": [1.0, 4.0, 6.0], "range": [11.5, 9.5, 8.0], "range_without_RPBE": [4.1, 3.3, 2.8]}}, "in_rev-vdW-DF2": {"bonded": "C to 1 Si; N to 2 Si", "bonds_to_the_slab_Å": {"C1–Si(s)": [1.96], "N4–Si(s)": [1.92, 1.98]}, "own_bonds_Å": {"C1–H2": 1.1, "C1–H3": 1.1, "C1–N4": 1.51, "N4–H5": 1.03}, "bader_charge_e": -1.39, "bader_charges_e": {"C1": -0.34, "H2": 0.04, "H3": 0.03, "N4": -1.5, "H5": 0.38}, "work_function_eV": {"clean": 4.92, "with_it": 4.32}, "largest_move_of_a_slab_atom_Å": 0.22, "wavenumbers_cm-1": "199 280 364 456 580 718 876 891 1073 1149 1233 1403 2936 3003 3304", "poses_and_their_eV_above_it_on_the_structures_mesh": [["C to 1 Si; N to 2 Si", 0.0], ["C to 1 Si; N to 1 Si", 0.28], ["C to 1 Si; N to 2 Si", 0.41]], "structure_Å": "C1 0.00 0.00 1.55; H2 0.61 -0.53 2.30; H3 -0.48 0.88 2.02; N4 -1.08 -0.92 1.02; H5 -1.67 -1.29 1.78; Si(s) 1.05 0.51 -0.01; Si(s) -2.09 -0.04 -0.35; Si(s) -0.31 -2.22 -0.25"}, "run_times": ["a search for a fragment's poses with the learned potential PET-MAD (95 atoms): 158 s on 16 vCPUs (AMD EPYC).", "relaxations with a learned potential, and not DFT (95 atoms): 21 s on one shared H100.", "rev-vdW-DF2 relaxation of a slab, 5 runs (90 to 95 atoms): 40 to 282 s each on 16 vCPUs (AMD EPYC).", "rev-vdW-DF2 single point on a slab, with a search for lower electronic states, 3 runs (90 to 95 atoms): 27 to 405 s each on 16 vCPUs (AMD EPYC).", "r²SCAN+rVV10 single point on a slab, with a search for lower electronic states, 2 runs (90 to 95 atoms): 126 to 145 s each on 16 vCPUs (AMD EPYC).", "optB88-vdW single point on a slab, with a search for lower electronic states, 2 runs (90 to 95 atoms): 44 to 82 s each on 16 vCPUs (AMD EPYC).", "RPBE single point on a slab, with a search for lower electronic states, 2 runs (90 to 95 atoms): 29 to 56 s each on 16 vCPUs (AMD EPYC).", "rev-vdW-DF2 force constants of an adsorbate by finite differences in the DFT code (95 atoms): 808 s on 16 vCPUs (AMD EPYC)."]}